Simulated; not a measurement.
{"formula": "Na3HoTm2S6", "space_group": "C2/m", "property": "refractive index and optical absorption", "method": {"name": "r²SCAN by independent particles, moved to HSE06's gap, without excitons, local fields, phonons or spin–orbit coupling", "program": "our DFT code", "known_error": "We have no test with 4f electrons held in the core, and in our tests on 54 other crystals with direct gaps over 1.2 eV, it missed the refractive index measured below the gap by 3% on average."}, "notes": ["The 4f electrons of Ho and Tm are held in the core, so every transition from or to them is missing, and the real crystal can absorb light below these onsets.", "The onsets share the error of HSE06's gap. In our tests on six semiconductors with 4f electrons in the core, HSE06's gap was narrower than the measured one, mostly an edge of absorption, by 0.35 eV on average and by up to 0.6.", "Coordinates of k are in the reciprocal axes of the conventional cell.", "The remaining notes are on the crystal's structure and ground state.", "Ho and Tm are calculated as trivalent, with their 4f electrons held in the core, so those moments and levels are left out. Their PAW files are pslibrary's, regenerated with an added f projector that was set by agreement with VASP.", "Tm's empty 4f level may really lie below the conduction band, and narrow the gap.", "The gap in r²SCAN is usually too narrow, unless a real 4f level lies inside it."], "structure": {"cell": {"a": 6.797, "b": 11.775, "c": 6.985, "beta": 108.94}, "sites": [["Na", "2a", 0, 0, 0], ["Na", "4g", 0, 0.3335, 0], ["Ho", "2d", 0, 0.5, 0.5], ["Tm", "4h", 0, 0.1667, 0.5], ["S", "4i", 0.2398, 0, 0.726], ["S", "8j", 0.2431, 0.3322, 0.7259]], "relaxed_in": "r²SCAN", "starting_structure": "a calculated one from the Alexandria database"}, "values": {"refractive_index_at_long_wavelengths": 2.21, "electronic_permittivity": 4.86, "refractive_index_at_589_nm": 2.3, "refractive_index_at_589_nm_by_polarisation": {"perpendicular to the ab plane": 2.21, "along a": 2.35, "along b": 2.35}, "birefringence_at_long_wavelengths": 0.111, "birefringence_at_589_nm": 0.137, "abbe_number": 17, "onset_of_direct_absorption_at_1_per_μm_eV": 4.15, "onset_above_band_gap_eV": 0.89, "onset_of_direct_absorption_at_10_per_μm_eV": 4.21, "direct_absorption_at_589_nm_per_μm": 0, "efficiency_of_an_ideal_solar_cell_0.5_μm_thick_by_direct_absorption_percent": 0.0}, "ground_state": {"method": "r²SCAN", "program": "our DFT code", "energy_above_hull_meV_per_atom": 0, "magnetic_order_without_4f_moments": "none"}, "notes_on_the_results": {"notes": ["Every transition is moved up by 0.56 eV, which makes the least direct gap 3.68 eV, as in HSE06. The band gap in HSE06 is 3.26 eV, and without phonons nothing is absorbed between the two.", "The transition across r²SCAN's least direct gap, at a point near k = (0, 0.86, 0), is forbidden or nearly so: its Kane energy 2|p|²/m is under 0.01 eV. The first transition at that point whose mean Kane energy is 1 eV or more lies 0.62 eV higher.", "Direct absorption that is under 1 per μm, but can still matter in a thick piece, begins at the least direct gap of 3.68 eV.", "The polarisations' onsets lie close together: their spread, from where one reaches 1 per μm to where all do, is 0.04 eV.", "Up to 11 eV, the mean ε₂, smoothed by 0.1 eV, has peaks of 9.1 at 4.8 eV and 9.6 at 7.5 eV."]}, "run_times": {"this_property": ["Our DFT code, HSE06 single point with band energies (12 atoms, 36 k-points, bands at 4 k-points): 2.2 min on 16 vCPUs (Intel Xeon).", "Our DFT code, r²SCAN single point with independent-particle optics (12 atoms, 4×4×4 k-mesh, 113 bands, k·p interpolation between the k-points): 1.7 min on 4 vCPUs (Intel Xeon).", "Our DFT code, r²SCAN single point with independent-particle optics (12 atoms, 4×4×4 k-mesh, 1 k-point for the optics, 39 empty bands): 21 s on 4 vCPUs (Intel Xeon).", "Together these used 43 vCPU-minutes."]}}